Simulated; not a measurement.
{"subject": "Diffusion of one Mg adatom on bare AlN(10-10)", "series": ["Adatoms on bare AlN(10-10), in which the adatom changes", "Mg adatoms on bare faces of compounds and semiconductors, in which the substrate changes"], "substrate": "The cell has Al₄₈N₄₈ and one adatom, in 10.56 × 9.95 Å at 118°, and is 24.4 Å high. The slab was cut from the bulk crystal, with 4 bilayers and a bare, relaxed back. The lowest 2 are held. Its lattice constants are r²SCAN+rVV10's. The clean slab was relaxed in each semilocal method, also from one random shake, which found nothing lower by over 0.02 eV.", "method": {"r²SCAN+rVV10": "Plane-wave PAW in the DFT code, with a cutoff of 510 eV (the middle of a smooth one), 2 × 2 k-points centred on Γ, Gaussian smearing of 0.01 eV extrapolated to zero, and a dipole correction. Spin is collinear, with a free moment. Each site and saddle is converged to 0.03 eV/Å on DFT's own forces, and each saddle's DFT curvature along its path is negative or nearly zero, unless a doubt says otherwise. Forces had an SCF tolerance of 1e-6 eV an atom, which is looser than the default. Each energy had the default, and the program's search for lower electronic states.", "rev-vdW-DF2": "Converged in the same way in the same cell, with a cutoff of 510 eV. Its points began at r²SCAN+rVV10's, and it had no search of its own for other sites or paths.", "PBEsol": "Converged in the same way in the same cell, with a cutoff of 510 eV. Its points began at r²SCAN+rVV10's, and it had no search of its own for other sites or paths.", "HSE06+D3(BJ)": "Single points on r²SCAN+rVV10's structures, at 510 eV, with the search for lower electronic states. D3 has its published weights, under which its coefficients can jump along a path, so the barriers are HSE06's without it. Only each route's highest saddle was repeated.", "search": "The learned potential PET-MAD-S v1.6.0, corrected to this case's 31 r²SCAN+rVV10 points, proposed the structures. From 14 unlike places it found 3 sites and traced 4 paths between sites. Exchange with the surface's atoms isn't covered. Every energy here is DFT's, but which sites a saddle joins, and the stability of each point in other directions, rest on that corrected potential. One more round let routes stop at minima beneath the surface that lie above the lowest site, and gave no clearly lower route on the corrected potential.", "left_out": "The energies have no zero-point or thermal part, and no spin–orbit coupling. The cell is neutral, and the surface has no defects but those named."}, "known_errors": ["Against 87 measured barriers on flat faces, mostly of metals, r²SCAN+rVV10's median error is 26% (0.08 eV), more often too high than too low, which misses our mark of 20%. Between cases that share an adatom or a substrate and differ by over 0.1 eV, it has the right order in 169 of 186 pairs, with a mean error of 47% of the mean difference. The measurements have errors too, and those of different laboratories sometimes differ severalfold. Only 9 of them aren't on metals (Ge(001), Si(001), TiO2(110), graphene), and there the median error is 31% (0.09 eV), or 26% in PBEsol.", "Against 26 measured adsorption energies of metal atoms, nearly all on metals, r²SCAN+rVV10's median error is 26% (0.53 eV; always guessing the measured median gives 15%), and it binds too strongly in 21. That misses our mark of 10%.", "A harder search from other starts, begun on another potential, was made for 19 random cases of this sort (4 slower ones, on the less symmetric faces above all, had not ended, and may do worse). It changed 1 of 18 barriers by over 0.03 eV (+0.12 eV), and 3 more had a value in only one of the searches. Rearranged structures are only met by chance, and it met one over 0.1 eV below the usual search's lowest in 4 of those cases. In one its lowest site was 0.1 eV (3%) lower.", "Thicker or wider slabs of this sort weren't tried with an adatom."], "meanings": "An adsorption energy is from the clean slab and the free atom, and is negative where the atom binds. A barrier for hopping is the highest saddle on the lowest route that was found from the adatom's lowest site to a copy of it, less that site's energy. A structure counts as rearranged, and not as a site, if an atom of the slab has left its place, or if the adatom lies over 2 Å below where it would touch the slab from above (by covalent radii).", "energies_eV": {"barrier for hopping, in the easiest direction": {"r²SCAN+rVV10": 0.178, "rev-vdW-DF2": 0.175, "PBEsol": 0.122, "HSE06": 0.224}, "barrier for hopping, in any other direction": {"r²SCAN+rVV10": 0.959, "rev-vdW-DF2": 0.793, "PBEsol": 0.867, "HSE06": 0.876}, "adsorption energy": {"r²SCAN+rVV10": -1.534, "rev-vdW-DF2": -1.324, "PBEsol": -1.438, "HSE06+D3(BJ)": -1.557}}, "agreement_between_methods": ["The barrier for hopping spans 0.102 eV among these 4 methods, or 58% of their mean size.", "The adsorption energy spans 0.233 eV among these 4 methods, or 16% of their mean size.", "They agree on the sign of each energy that more than one of them gives."], "rates_per_second": {"about": "At 25, 100, 250 and 400 °C, for crossing one copy of that saddle from the site that its barrier counts from, by transition-state theory with no tunnelling or recrossing. Every method takes r²SCAN+rVV10's prefactors, which treat the adatom alone, on a held slab, as a quantum harmonic oscillator. The prefactors haven't been checked against measurements, and an error of 0.1 eV in a barrier changes a rate 49-fold at 25 °C and 5.6-fold at 400 °C.", "hopping, in the easiest direction": {"prefactor": "3.9e12, 3.8e12, 3.8e12, 3.8e12 (from vibrations of 2.8, 5.9 and 8.7 THz at the site, and 4.8 and 8.1 THz across the saddle)", "note": "The barrier is under 3 kT from 250 °C in PBEsol. The motion is then no longer by separate hops, and the rate is only a scale.", "r²SCAN+rVV10": "3.8e9, 1.5e10, 7.3e10, 1.8e11", "rev-vdW-DF2": "4.3e9, 1.7e10, 7.9e10, 1.9e11", "PBEsol": "3.4e10, 8.7e10, 2.5e11, 4.6e11", "HSE06": "6.4e8, 3.6e9, 2.6e10, 8.0e10", "fastest_over_slowest": "53, 24, 9.6, 5.8"}, "hopping, in any other direction": {"prefactor": "3.9e13, 3.8e13, 3.6e13, 3.6e13 (from vibrations of 2.8, 5.9 and 8.7 THz at the site, and 1.2 and 3.6 THz across the saddle)", "r²SCAN+rVV10": "2.4e-3, 4.2e0, 2.1e4, 2.4e6", "rev-vdW-DF2": "1.5e0, 7.3e2, 8.3e5, 4.1e7", "PBEsol": "8.7e-2, 7.3e1, 1.6e5, 1.2e7", "HSE06": "6.1e-2, 5.5e1, 1.3e5, 9.9e6", "fastest_over_slowest": "6.4e2, 1.7e2, 40, 17"}}, "routes_in_r²SCAN+rVV10": {"barrier for hopping, in the easiest direction": "The route runs along [1-210]. On the corrected potential the route has 2 moves, of 1.6 and 1.6 Å, and advances by (2.7, 1.5) Å.", "barrier for hopping, in any other direction": "The route runs across [1-210]. On the corrected potential the route has 4 moves, of 1.6, 1.2, 3.8 and 1.6 Å, and advances by (2.3, -4.4) Å."}, "sites_and_saddles_in_r²SCAN+rVV10": {"lowest site": {"nearest_neighbours_A": "1 N at 2.06, 1 Al at 2.78", "height_over_the_clean_slab's_outermost_atom_A": 1.81, "most_displaced_atom_of_the_slab": "Al, by 0.28 Å", "adatom's_Bader_charge_e": 0.86, "adatom's_Hirshfeld_moment_muB": 0.01, "highest_filled_and_lowest_empty_level_at_the_sampled_k_points_from_the_vacuum_eV": {"r²SCAN+rVV10": [-4.35, -2.56], "HSE06+D3(BJ)": [-4.53, -2.29]}, "atoms_around_the_adatom_A": "Mg 0.00 0.00 0.00; N 0.52 -0.97 -1.74; Al -1.02 1.92 -1.73; Al 1.59 0.34 -2.61; Al -1.17 -1.14 -2.61; N 0.67 1.99 -2.65; N -2.02 0.55 -2.65; Al 1.35 -2.54 -2.03; N 3.22 0.52 -1.80; N -2.23 -2.39 -1.80"}, "saddle of the hop in the easiest direction": {"energy_over_the_lowest_site_eV": 0.178, "nearest_neighbours_A": "1 N at 2.17, 1 N at 2.53, 1 Al at 2.61, 1 N at 2.96, 1 Al at 2.96", "height_over_the_clean_slab's_outermost_atom_A": 1.61, "most_displaced_atom_of_the_slab": "Al, by 0.27 Å", "adatom's_Bader_charge_e": 0.9, "adatom's_Hirshfeld_moment_muB": 0.11, "highest_filled_and_lowest_empty_level_at_the_sampled_k_points_from_the_vacuum_eV": {"r²SCAN+rVV10": [-4.2, -2.74], "HSE06+D3(BJ)": [-4.34, -2.46]}, "adatom's_rough_share_of_the_motion_along_the_path": 0.87, "atoms_around_the_adatom_A": "Mg 0.00 0.00 0.00; N 1.48 -0.31 -1.55; N -1.12 -1.66 -1.55; Al -0.11 -0.48 -2.57; N -0.98 1.19 -2.53; Al -0.02 2.53 -1.55; Al -2.64 1.13 -1.68; Al 2.38 -1.84 -1.83; Al 2.61 1.00 -2.33; Al -0.36 -3.27 -1.82; N 1.70 2.65 -2.39; Al -2.83 -1.91 -2.33"}, "saddle of the hop in another direction": {"energy_over_the_lowest_site_eV": 0.959, "nearest_neighbours_A": "1 Al at 3.15, 1 Al at 3.16", "height_over_the_clean_slab's_outermost_atom_A": 2.58, "most_displaced_atom_of_the_slab": "Al, by 0.06 Å", "adatom's_Bader_charge_e": 0.23, "adatom's_Hirshfeld_moment_muB": 0.0, "highest_filled_and_lowest_empty_level_at_the_sampled_k_points_from_the_vacuum_eV": {"r²SCAN+rVV10": [-4.69, -2.5], "HSE06+D3(BJ)": [-4.95, -2.22]}, "adatom's_rough_share_of_the_motion_along_the_path": 0.99, "atoms_around_the_adatom_A": "Mg 0.00 0.00 0.00; Al -1.53 -0.37 -2.73; Al 1.17 1.08 -2.73; N 0.16 -0.28 -3.46; N -2.38 1.19 -2.59; N 0.35 2.65 -2.59; Al 1.05 -1.95 -3.36; N -0.04 -3.19 -2.58; N 2.69 -1.74 -2.58"}, "other site 1": {"energy_over_the_lowest_site_eV": 0.171, "nearest_neighbours_A": "1 N at 2.28, 1 N at 2.29, 1 Al at 2.56", "height_over_the_clean_slab's_outermost_atom_A": 1.56, "most_displaced_atom_of_the_slab": "Al, by 0.22 Å", "adatom's_Bader_charge_e": 0.9, "adatom's_Hirshfeld_moment_muB": 0.0, "highest_filled_and_lowest_empty_level_at_the_sampled_k_points_from_the_vacuum_eV": {"r²SCAN+rVV10": [-4.18, -2.73]}, "atoms_around_the_adatom_A": "Mg 0.00 0.00 0.00; N 1.72 -0.13 -1.50; N -0.85 -1.50 -1.50; Al 0.16 -0.31 -2.54; N -0.72 1.35 -2.49; Al 0.23 2.68 -1.55; Al -2.36 1.30 -1.55; Al 2.63 -1.66 -1.78; Al -0.09 -3.11 -1.77; Al 2.87 1.16 -2.28; Al -2.57 -1.74 -2.28; N 1.96 2.82 -2.34; N -3.44 -0.07 -2.34; N 1.61 -3.02 -2.43"}}, "clean_surface": {"band_edges_on_a_Γ_centred_2x2_mesh_from_the_vacuum_eV": {"r²SCAN+rVV10": [-5.83, -2.68], "HSE06+D3(BJ)": [-6.3, -2.43]}, "the_same_at_the_k_points_of_the_adatom's_runs,_which_can_miss_the_edges": {"r²SCAN+rVV10": [-5.83, -2.68], "HSE06+D3(BJ)": [-6.3, -2.43]}}, "free_atom": {"moment_muB": {"r²SCAN+rVV10": 0.0, "rev-vdW-DF2": 0.0, "PBEsol": 0.0, "HSE06+D3(BJ)": 0.0}}, "run_times": ["r²SCAN+rVV10 relaxation of a clean slab (96 atoms): 56 s on 16 vCPUs (AMD EPYC).", "search for sites and paths on the learned potential PET-MAD-S v1.6.0 (97 atoms): 120 s on 8 vCPUs (Intel Xeon).", "r²SCAN+rVV10 single points that steer the search in the DFT code, 9 runs (97 atoms): 57 to 221 s each on 16 vCPUs (AMD EPYC 9755, Intel Xeon, Intel Xeon 6975P-C).", "search for sites and paths on the learned potential PET-MAD-S v1.6.0, corrected to the DFT points so far, 5 runs (97 atoms): 184 to 1,212 s each on 8 vCPUs (AMD EPYC, Intel Xeon).", "r²SCAN+rVV10 points that settle a minimum, and its search for lower states, in the DFT code, 2 runs (97 atoms): 326 to 340 s each on 16 vCPUs (AMD EPYC).", "r²SCAN+rVV10 points that settle a saddle, and its search for lower states, in the DFT code, 2 runs (97 atoms): 294 to 763 s each on 16 vCPUs (Intel Xeon).", "r²SCAN+rVV10 single point of a clean slab, with the search for lower states, in the DFT code (96 atoms): 42 s on 16 vCPUs (AMD EPYC).", "r²SCAN+rVV10 states of a free atom in the DFT code (1 atoms): 47 s on 8 vCPUs (AMD EPYC).", "r²SCAN+rVV10 single point of a clean slab, for its band edges, in the DFT code (96 atoms): 10 s on one H200.", "r²SCAN+rVV10 single points for the adatom's vibrations in the DFT code, 3 runs (97 atoms): 60 to 540 s each on 16 vCPUs (AMD EPYC, Intel Xeon).", "rev-vdW-DF2 relaxation of a clean slab, 2 runs (96 atoms): 24 to 69 s each on 16 vCPUs (AMD EPYC).", "rev-vdW-DF2 single point of a clean slab, with the search for lower states, in the DFT code (96 atoms): 47 s on 16 vCPUs (AMD EPYC).", "rev-vdW-DF2 states of a free atom in the DFT code (1 atoms): 17 s on 8 vCPUs (AMD EPYC).", "rev-vdW-DF2 points that settle a minimum, and its search for lower states, in the DFT code, 2 runs (97 atoms): 85 to 125 s each on 16 vCPUs (AMD EPYC, Intel Xeon).", "rev-vdW-DF2 points that settle a saddle, and its search for lower states, in the DFT code, 2 runs (97 atoms): 107 to 108 s each on 16 vCPUs (AMD EPYC).", "PBEsol relaxation of a clean slab, 2 runs (96 atoms): 17 to 50 s each on 16 vCPUs (AMD EPYC).", "PBEsol single point of a clean slab, with the search for lower states, in the DFT code (96 atoms): 44 s on 16 vCPUs (AMD EPYC).", "PBEsol states of a free atom in the DFT code (1 atoms): 8 s on 8 vCPUs (AMD EPYC).", "PBEsol points that settle a minimum, and its search for lower states, in the DFT code, 2 runs (97 atoms): 85 to 96 s each on 16 vCPUs (AMD EPYC).", "PBEsol points that settle a saddle, and its search for lower states, in the DFT code, 2 runs (97 atoms): 74 to 94 s each on 16 vCPUs (AMD EPYC).", "HSE06+D3(BJ) single point of a clean slab, with the search for lower states, in the DFT code (96 atoms): 28 s on one H100.", "HSE06+D3(BJ) states of a free atom in the DFT code (1 atoms): 50 s on 8 vCPUs (AMD EPYC 9755).", "HSE06+D3(BJ) single point of a clean slab, for its band edges, in the DFT code (96 atoms): 8 s on one H100.", "HSE06+D3(BJ) single points, with the search for lower states, in the DFT code (97 atoms): 61 s on one H100."]}